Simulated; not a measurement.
{"formula": "LaRhGe2Si", "space_group": "I4mm", "property": "optical response and colour of a metal", "method": {"name": "r²SCAN", "program": "dft", "known_error": "In our tests on 21 metals, its reflectance near 633 nm missed the measured one by 4 percentage points in the median, but by 19 to 28 in copper, TiN and AuAl₂, and in an earlier test by 38 in VN."}, "notes": ["The spectrum is that of independent particles, without local fields or spin–orbit coupling. The free electrons' damping isn't calculated, but taken as 0.1 eV. The transitions between bands are smeared by 0.1 eV, and their lifetimes, which would smooth peaks and dips, are left out.", "A reflectance is a flat surface's at normal incidence, and the colour is that of its mirror reflection in daylight. They and ε are means over polarisations. The film is free-standing and has that mean ε, and the sunlight is AM1.5G. The sphere is far smaller than the wavelength, and a value for a range is a mean over photon energy.", "r²SCAN misplaces the f levels of La, so the transitions from or to them are unreliable.", "The lowest plasmon is taken as the first energy at which ε₁ rises through zero with an ε₂ under 2, or under 5 if that zero is sharp. The strongest peak of energy loss can lie far higher. Over 8 eV ε₁ often grazes zero, so the plasmon can be many eV wide, and another zero could have counted. Its energy hasn't been tested against measurement."], "structure": {"cell": {"a": 4.402, "c": 9.911}, "sites": [["La", "2a", 0, 0, 0], ["Rh", "2a", 0, 0, 0.3496], ["Ge", "4b", 0, 0.5, 0.2382], ["Si", "2a", 0, 0, 0.584]], "relaxed_in": "r²SCAN", "starting_structure": "a calculated one from the Open Quantum Materials Database"}, "values": {"unscreened_plasma_energy_of_free_electrons_eV": 4.39, "least_unscreened_plasma_energy_over_polarisations_eV": 4.34, "polarisation_of_plasmon_and_onset": "none, as they are those of the mean ε", "lowest_plasmon_eV": 15.6, "interband_onset_eV": null, "reflectance_percent": {"450 nm": 49, "550 nm": 54, "633 nm": 54, "650 nm": 54}, "permittivity_at_633_nm": {"ε1": 2.8, "ε2": 22}, "interband_ε2": {"0.5 eV": 31, "0.75 eV": 28, "1 eV": 20, "1.25 eV": 25, "1.5 eV": 36, "2 eV": 22, "3 eV": 16, "5 eV": 9.5}, "colour_CIELAB": {"L*": 78, "a*": -1, "b*": 4, "C*": 4}, "sunlight_absorbed_by_an_opaque_piece_percent": 44, "daylight_through_a_10_nm_film_percent": 21, "width_of_hyperbolic_range_eV": 0.0, "absorption_of_a_small_sphere_in_water_um2_per_um3": {"400 to 700 nm": 13, "700 to 1350 nm": 4.6}, "mean_interband_ε2_from_800_to_2500_nm": 28}, "ground_state": {"method": "r²SCAN", "program": "dft", "energy_above_hull_meV_per_atom": 13, "magnetic_order": "none"}, "notes_on_the_results": {"notes": ["The free electrons' plasma energy is 4.39 eV (4.3 across c and 4.5 along c). The mean ε₁ first rises through zero at 0.94 eV, but with an ε₂ of 23 that is too damped to count as a plasmon. The lowest zero that is sharp, or has little loss, is the plasmon at 15.60 eV.", "Up to 8 eV, the mean ε₂ of the transitions between bands has a local peak of 36 at 1.5 eV. It is already over 1 at 0.3 eV, the lowest energy that is looked at, so no onset is given. A clear window, in which it stays under 1 just above the plasmon, is looked for only where the plasmon lies under 5 eV.", "At 633 nm, by axis, ε is −1.9 + 23i across c and 12 + 20i along c. Depending on the polarisation, it reflects 57% across c and 49% along c, a contrast of 9 points by the unrounded values.", "The absorption of a small sphere of it in water has no strong, clear peak between 0.5 and 5 eV, but rises to 56 μm² per μm³ by 5 eV. The sphere's plasmon needs ε₁ near −3.5 and a small ε₂.", "From 1.56 eV to 2.69 eV, ε₁ is negative for one polarisation and positive for another, and that is the widest of several such stretches. But to count as hyperbolic it has to be larger in size than ε₂ in both, and no such range is 0.05 eV wide. Within that stretch it comes nearest at 1.72 eV, where ε is −7.4 + 29i across c and 10 + 16i along c."]}, "run_times": {"this_property": ["r²SCAN single point with independent-particle optics (5 atoms, 600 k-points, 77 bands, k·p interpolation between the k-points): 50 s on 4 vCPUs (AMD EPYC)."]}}